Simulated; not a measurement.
{"material": "amorphous Si₀.₆Mg₀.₄O₁.₆ on 4H-SiC", "family": "amorphous insulators on GaN and silicon carbide", "design": {"channel": "4H-SiC", "host": "Si", "guest": "Mg", "share": 0.4, "nitrogen": 0}, "what": "one cell of amorphous Si₀.₆Mg₀.₄O₁.₆", "formula": "Mg18O72Si27", "method": "Quenched from the melt with the learned potential PET-MAD, which also gave the vibrations, and relaxed with its cell in r²SCAN (our DFT code). The gap with vibrations is from one snapshot, so its difference from the gap at rest is noisy. A gap is at Γ. It passes over one filled level for every 20 anions, and up to as many empty ones that are spread over fewer than ten atoms. The optical permittivity is from r²SCAN in VASP.", "check_against_measurements": {"summary": "Barriers for holes were compared with 18 photoemission values from three groups, mostly of simple oxides on GaN. A change of insulator within one group's values was 0.63 eV off, against 1.03 eV for predicting no change, but among the metal oxides alone it was hardly better than predicting no change. Barriers for electrons failed the same check (1.6 eV off, no better than no change), and oxynitrides, the interface's own dipole and the other properties are unchecked.", "properties": {"barrier for holes": {"bar": "missed, with an error in a change of 0.63 eV, where 0.5 was allowed and predicting no change gives 1.03", "least_change_taken_as_resolved": "0.65 eV"}}, "failed": {"barrier for electrons": "an error in a change of 1.63 eV, against a bar of 0.50 and 1.60 for predicting no change"}}, "known_limit": "Against 12 measured cases on GaN and SiC, ten of this method's conduction edges were within about 0.8 eV, as often high as low. MgO's was about 3 eV too low, and that of an oxide of Al and Ti 1.5 eV too high. So a change in the barrier for electrons between insulators was no better than predicting none.", "caveats": ["By our own rule, a cell is partly crystallised if its cations' strongest Bragg peak is over half a perfect crystal's. Glassy ones have 0.15 to 0.4 of it, and some lie between.", "The hybrid's gaps of these glasses can miss those of real films by about 2 eV either way. Silica's is 9.9 eV against a measured 8.9 (Afanas'ev and Stesmans, 2000), and MgO's barriers on GaN are 2.3 eV for holes and 0.1 for electrons, against a measured 1.2 and 2.8 (Supardan and colleagues, 2019)."], "quench_ps": 14.4, "partly_crystallised": false, "density_g_cm3": 2.602, "optical_permittivity_zz": 2.398, "gap_ev": {"r2scan": 4.893, "hse06": 6.016, "dielectric_dependent_pbe0": 8.471, "dielectric_dependent_pbe0_with_vibrations": 8.214}, "cations": {"Mg": {"anions_around": 4.5, "median_bond_angstrom": 2.027}, "Si": {"anions_around": 4.0, "median_bond_angstrom": 1.626}}, "largest_force_left_ev_angstrom": 0.024, "structure_from_learned_potential": {"lattice_angstrom": [[11.467, 0.0, 0.0], [0.0, 11.467, 0.0], [0.0, 0.0, 11.467]], "sites_fractional": [["O", 0.07, 0.9021, 0.7624], ["O", 0.0331, 0.4063, 0.9668], ["O", 0.6835, 0.7767, 0.5889], ["O", 0.9789, 0.2972, 0.1587], ["Si", 0.1103, 0.8553, 0.8896], ["Si", 0.5485, 0.0441, 0.6644], ["Mg", 0.693, 0.4871, 0.7572], ["Si", 0.4692, 0.5095, 0.566], ["O", 0.8434, 0.5271, 0.0536], ["O", 0.0143, 0.8051, 0.9784], ["O", 0.0156, 0.0065, 0.3398], ["Si", 0.4839, 0.5314, 0.9958], ["Si", 0.7393, 0.7406, 0.7145], ["O", 0.9593, 0.691, 0.1683], ["Mg", 0.6299, 0.7417, 0.9857], ["Si", 0.0031, 0.8163, 0.1201], ["Mg", 0.4089, 0.9381, 0.9197], ["O", 0.9874, 0.5072, 0.3968], ["O", 0.824, 0.8967, 0.4391], ["Mg", 0.8135, 0.0034, 0.0381], ["O", 0.8513, 0.1648, 0.0244], ["Mg", 0.97, 0.1556, 0.41], ["O", 0.1276, 0.8418, 0.4205], ["Mg", 0.6887, 0.3537, 0.998], ["O", 0.7969, 0.5607, 0.2669], ["O", 0.0788, 0.2884, 0.4015], ["Mg", 0.7165, 0.2455, 0.3378], ["Si", 0.3543, 0.6119, 0.3498], ["O", 0.5502, 0.8855, 0.0211], ["O", 0.142, 0.5119, 0.7367], ["O", 0.3413, 0.2727, 0.2378], ["O", 0.3498, 0.1957, 0.4576], ["O", 0.1566, 0.9717, 0.9574], ["Mg", 0.3323, 0.1713, 0.7328], ["O", 0.6376, 0.7288, 0.8146], ["O", 0.4021, 0.6204, 0.9065], ["O", 0.7187, 0.0036, 0.889], ["O", 0.3978, 0.8353, 0.7736], ["O", 0.1883, 0.3873, 0.1253], ["Si", 0.8532, 0.2275, 0.1493], ["Si", 0.5688, 0.9881, 0.1174], ["Si", 0.237, 0.4453, 0.6597], ["O", 0.4627, 0.9899, 0.208], ["Si", 0.3214, 0.3947, 0.1716], ["O", 0.6478, 0.7694, 0.3585], ["O", 0.4669, 0.9516, 0.5969], ["O", 0.5542, 0.1038, 0.0293], ["O", 0.6976, 0.9907, 0.1685], ["Si", 0.7866, 0.9937, 0.7566], ["O", 0.2562, 0.9917, 0.2953], ["Si", 0.9129, 0.4852, 0.9387], ["Mg", 0.5785, 0.7045, 0.2273], ["Si", 0.0496, 0.4052, 0.4742], ["O", 0.2913, 0.7951, 0.5739], ["O", 0.4009, 0.7158, 0.2685], ["O", 0.0423, 0.0346, 0.5758], ["O", 0.3221, 0.1057, 0.8962], ["O", 0.2814, 0.3229, 0.7038], ["Si", 0.1794, 0.7386, 0.5053], ["Mg", 0.8162, 0.2465, 0.8004], ["O", 0.1228, 0.85, 0.1915], ["Si", 0.8324, 0.6312, 0.1493], ["O", 0.1235, 0.1279, 0.7886], ["Si", 0.184, 0.1055, 0.9181], ["O", 0.6591, 0.2305, 0.8726], ["O", 0.7504, 0.3454, 0.6703], ["O", 0.8177, 0.4012, 0.8793], ["O", 0.4827, 0.3746, 0.5275], ["Si", 0.613, 0.1047, 0.9024], ["O", 0.4575, 0.5817, 0.4442], ["O", 0.6853, 0.0222, 0.6579], ["O", 0.7727, 0.4501, 0.4611], ["Si", 0.4786, 0.2365, 0.4973], ["Mg", 0.8318, 0.9733, 0.2818], ["O", 0.5379, 0.6255, 0.0824], ["O", 0.5629, 0.5556, 0.6587], ["Mg", 0.9892, 0.6034, 0.6961], ["O", 0.1821, 0.4324, 0.5226], ["O", 0.2344, 0.6427, 0.4187], ["O", 0.8481, 0.1485, 0.2689], ["O", 0.2016, 0.7485, 0.8654], ["O", 0.2191, 0.6048, 0.0353], ["Si", 0.7406, 0.7817, 0.4575], ["Mg", 0.3841, 0.1144, 0.2995], ["Si", 0.8229, 0.3506, 0.553], ["Mg", 0.479, 0.6768, 0.7568], ["Mg", 0.981, 0.8906, 0.5044], ["Mg", 0.2524, 0.3149, 0.3899], ["O", 0.5678, 0.1973, 0.3984], ["O", 0.5182, 0.0489, 0.8065], ["O", 0.5845, 0.4712, 0.918], ["Si", 0.1308, 0.9342, 0.3095], ["Mg", 0.1333, 0.5437, 0.9036], ["O", 0.4982, 0.1722, 0.6277], ["O", 0.9115, 0.9177, 0.1405], ["Si", 0.2921, 0.7016, 0.9711], ["O", 0.9718, 0.5886, 0.8684], ["O", 0.2591, 0.0043, 0.6718], ["O", 0.879, 0.0944, 0.7584], ["O", 0.737, 0.3091, 0.1633], ["O", 0.8296, 0.2344, 0.4762], ["Mg", 0.3399, 0.8636, 0.198], ["Si", 0.3499, 0.8925, 0.6546], ["O", 0.0672, 0.7121, 0.5836], ["O", 0.1317, 0.1983, 0.009], ["O", 0.3349, 0.8197, 0.0313], ["Si", 0.1113, 0.0212, 0.6939], ["O", 0.8404, 0.6753, 0.4587], ["O", 0.323, 0.4874, 0.2828], ["Si", 0.083, 0.317, 0.0676], ["Si", 0.8507, 0.5506, 0.3961], ["O", 0.8227, 0.8568, 0.7462], ["O", 0.8107, 0.6199, 0.708], ["O", 0.4098, 0.4318, 0.067], ["O", 0.7356, 0.7244, 0.1153], ["O", 0.9597, 0.3929, 0.5855], ["O", 0.3478, 0.535, 0.6388]]}, "structure_after_r2scan": {"lattice_angstrom": [[11.585, 0.195, 0.016], [0.195, 11.386, 0.085], [0.016, 0.085, 11.363]], "sites_fractional": [["O", 0.0669, 0.9075, 0.7601], ["O", 0.0342, 0.409, 0.9626], ["O", 0.6825, 0.7792, 0.5899], ["O", 0.9788, 0.3005, 0.1569], ["Si", 0.1083, 0.859, 0.8885], ["Si", 0.5479, 0.0412, 0.6618], ["Mg", 0.6941, 0.4822, 0.7534], ["Si", 0.467, 0.507, 0.5645], ["O", 0.8477, 0.5287, 0.0555], ["O", 0.0179, 0.8007, 0.9777], ["O", 0.012, 0.0015, 0.338], ["Si", 0.4845, 0.5323, 0.9971], ["Si", 0.7395, 0.7375, 0.7151], ["O", 0.9588, 0.6892, 0.1723], ["Mg", 0.6329, 0.7369, 0.9891], ["Si", 0.0031, 0.8129, 0.1201], ["Mg", 0.4112, 0.9382, 0.9219], ["O", 0.989, 0.5051, 0.4112], ["O", 0.8247, 0.9005, 0.4423], ["Mg", 0.8135, 0.01, 0.0364], ["O", 0.8546, 0.1724, 0.0168], ["Mg", 0.9711, 0.151, 0.4143], ["O", 0.1435, 0.8521, 0.4228], ["Mg", 0.6884, 0.3552, 0.9969], ["O", 0.8041, 0.5554, 0.2734], ["O", 0.0797, 0.2816, 0.3999], ["Mg", 0.7155, 0.2392, 0.3312], ["Si", 0.3536, 0.6131, 0.3485], ["O", 0.5505, 0.8819, 0.0268], ["O", 0.14, 0.5178, 0.7329], ["O", 0.3395, 0.2742, 0.2353], ["O", 0.3521, 0.1935, 0.4553], ["O", 0.1448, 0.975, 0.9597], ["Mg", 0.3375, 0.1695, 0.7353], ["O", 0.6396, 0.7245, 0.8162], ["O", 0.4043, 0.6246, 0.9073], ["O", 0.7144, 0.0025, 0.8901], ["O", 0.4024, 0.838, 0.7764], ["O", 0.1854, 0.3926, 0.1254], ["Si", 0.8567, 0.2317, 0.1452], ["Si", 0.5688, 0.9878, 0.1191], ["Si", 0.2361, 0.4437, 0.6611], ["O", 0.4647, 0.9876, 0.2121], ["Si", 0.3188, 0.3987, 0.1689], ["O", 0.651, 0.7767, 0.3578], ["O", 0.4647, 0.9523, 0.5959], ["O", 0.5454, 0.1027, 0.0272], ["O", 0.697, 0.9978, 0.1666], ["Si", 0.784, 0.9886, 0.7578], ["O", 0.2495, 0.9988, 0.2793], ["Si", 0.9122, 0.4885, 0.9363], ["Mg", 0.5783, 0.7039, 0.2324], ["Si", 0.0494, 0.3933, 0.4808], ["O", 0.2962, 0.7908, 0.5804], ["O", 0.3997, 0.7187, 0.2685], ["O", 0.0413, 0.0427, 0.5707], ["O", 0.3164, 0.0972, 0.8955], ["O", 0.2819, 0.3234, 0.7165], ["Si", 0.1853, 0.7426, 0.5082], ["Mg", 0.8216, 0.2402, 0.8141], ["O", 0.1201, 0.8443, 0.1926], ["Si", 0.8348, 0.6291, 0.1547], ["O", 0.1182, 0.1323, 0.7871], ["Si", 0.1795, 0.1059, 0.917], ["O", 0.6577, 0.231, 0.8754], ["O", 0.7527, 0.3343, 0.6756], ["O", 0.8184, 0.4043, 0.8804], ["O", 0.4823, 0.3724, 0.5232], ["Si", 0.608, 0.1065, 0.9012], ["O", 0.4588, 0.5813, 0.4408], ["O", 0.6837, 0.017, 0.6576], ["O", 0.7767, 0.4564, 0.4771], ["Si", 0.4792, 0.2348, 0.4912], ["Mg", 0.8318, 0.9725, 0.2803], ["O", 0.5395, 0.6209, 0.0869], ["O", 0.5586, 0.5518, 0.658], ["Mg", 0.9892, 0.6143, 0.6942], ["O", 0.1804, 0.4205, 0.526], ["O", 0.2359, 0.6422, 0.4222], ["O", 0.8512, 0.1468, 0.2619], ["O", 0.2043, 0.7548, 0.8601], ["O", 0.2194, 0.6083, 0.0319], ["Si", 0.7421, 0.787, 0.4584], ["Mg", 0.3797, 0.1132, 0.2953], ["Si", 0.8234, 0.3422, 0.5568], ["Mg", 0.4845, 0.6783, 0.7579], ["Mg", 0.9858, 0.8918, 0.5017], ["Mg", 0.249, 0.3118, 0.3874], ["O", 0.5685, 0.1954, 0.3918], ["O", 0.5156, 0.0525, 0.8048], ["O", 0.5842, 0.4727, 0.9166], ["Si", 0.131, 0.9354, 0.3038], ["Mg", 0.1307, 0.5501, 0.9023], ["O", 0.5, 0.1714, 0.6233], ["O", 0.9101, 0.9168, 0.137], ["Si", 0.292, 0.705, 0.9683], ["O", 0.9682, 0.5944, 0.8666], ["O", 0.2556, 0.005, 0.6697], ["O", 0.8763, 0.0857, 0.7603], ["O", 0.7384, 0.3129, 0.1607], ["O", 0.8253, 0.2327, 0.47], ["Mg", 0.3425, 0.8671, 0.1949], ["Si", 0.3502, 0.8932, 0.656], ["O", 0.0681, 0.7245, 0.5812], ["O", 0.1346, 0.2013, 0.0105], ["O", 0.3326, 0.8221, 0.0295], ["Si", 0.1087, 0.0267, 0.6911], ["O", 0.8434, 0.6794, 0.4603], ["O", 0.3222, 0.4915, 0.2794], ["Si", 0.0839, 0.3213, 0.0677], ["Si", 0.8534, 0.5508, 0.4056], ["O", 0.8218, 0.8499, 0.7501], ["O", 0.8107, 0.6147, 0.704], ["O", 0.4081, 0.4323, 0.064], ["O", 0.734, 0.7221, 0.1225], ["O", 0.9614, 0.3679, 0.59], ["O", 0.3438, 0.53, 0.633]]}, "run_times": ["r²SCAN and HSE06 on the channel's crystal in our DFT code (8 atoms): 8 s on 16 vCPUs (Intel Xeon).", "melt, quench and vibrations of the glass with PET-MAD, 6 runs (117 atoms): 1,470 to 2,475 s each on 4 vCPUs (AMD EPYC, Intel Xeon).", "r²SCAN relaxation of the glass in our DFT code, 6 runs (117 atoms): 83 to 596 s each on 16 vCPUs (AMD EPYC, Intel Xeon).", "levels of the glass in our DFT code, once with HSE06 and twice with dielectric-dependent PBE0, 6 runs (117 atoms): 192 to 571 s each on 16 vCPUs (AMD EPYC, Intel Xeon).", "melt and quench of the insulator on the channel with PET-MAD, 10 runs (292 atoms): 843 to 2,127 s each on 16 vCPUs (AMD EPYC, Intel Xeon).", "r²SCAN relaxation of the stack in our DFT code, 10 runs (388 atoms): 171 to 499 s each on 16 vCPUs (Intel Xeon)."]}